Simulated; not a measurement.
{"property": "binding of a point defect to a dislocation", "host": "AlAs", "host_structure": "zinc-blende", "dislocation": "perfect 60° dislocation", "burgers_vector": "1/2⟨110⟩, 4.02 Å long", "line": "⟨110⟩", "glide_plane": "{111}", "core": "As core", "form": "glide set, with a 5/7 ring and a single period (rings as seen along the line)", "defect": "Mg in place of Al", "series": ["Substitutes for Al, and its vacancy, at the perfect 60° dislocation (As core) in AlAs, by defect", "Mg in place of Al at the dislocations of AlAs, by dislocation"], "definition": "The defect's energy in the perfect crystal less that at its best place found at the core, each over the same cell without it, so that a positive value means attraction. The defect is defined by the atoms added and removed, and may take any shape. The main value has the Fermi level at the middle of each method's own gap, and on each side the charge that HSE06 makes stable there, among those found. The cores' own bands keep their filling.", "cell": "A periodic cell of 576 atoms, 16.1 Å long along the line, has two straight dislocations of opposite sign. Each lies 20 Å from the nearest other, and the cell was strained to cancel its mean stress, except along the line. They were begun undissociated, and the cell is too small for widely split partials. The two cores are chemically unlike, and can carry opposite charges, which shifts each one's electrostatic potential. One dislocation takes the defect.", "method": "Plane-wave PAW DFT in our DFT code, at 0 K, with no vibrations or spin–orbit coupling. Every run has a cutoff of 330 eV (the middle of its fade, and below the program's default for many elements), with our DFT code's larger frozen core for As, and Gaussian smearing of 0.01 eV. r²SCAN relaxed the structures, at its own lattice. The values in HSE06 and a dielectric-dependent r²SCAN hybrid (12.1% exact exchange, which is 1/ε∞ in r²SCAN) are single points on those. Each supercell's energy follows our DFT code's search for lower electronic states, magnetic ones included. The reference is a perfect supercell of 576 atoms with the same length along the line. Forces are under 0.02 eV/Å, at the k-point (¼, ¼, ¼). Charged cells have Kumagai and Oba's correction, with r²SCAN's static permittivity (a mean of 10.3), and the two cells are aligned by the potential at the atoms farthest from the cores. A charge counts only where our own test finds its carriers bound to the defect, and not spread through the cell or along a core. A carrier that only a hybrid's own relaxation would trap is missed.", "search": "At the core the learned potential PET-MAD made 55 relaxations, from unlike sites and from random leaps. At each charge of the main search another learned potential relaxed 35 starts. DFT relaxed 24 structures: the lowest of those and some sites picked for their strain or bonding, and at other charges its own lowest and some with a bond opened. The perfect crystal was searched likewise, with 4 in DFT.", "known_errors": "This kind of calculation missed its small check against measurements. In Si, r²SCAN binds neutral O 44% and neutral B 90% more strongly than measured, and neutral Au 53% more weakly, though measurements average over sites. A weaker check of sites, mostly against images of nitride alloys, passed with 9 of 10: in eight cases in GaN, AlN and diamond (four from one experiment) r²SCAN puts the solute on the observed side of the core, as its size alone would, and in GaN it picks the dislocation that gathers more Al, but not the one that gathers more Mg. Binding energies in other hosts, and the charge levels, are unchecked. In 15 repeats, a cell with 1.8 times the atoms changed r²SCAN's binding by 0.025 eV (3%) on average, and by up to 0.08 eV (20%) for a charged dopant in GaAs. In 5, a longer line changed it by 0.016 eV (1%) on average. In 29 random cases, two searches from different seeds, one twice as wide and neither with exchanges of atoms, gave main values within 0.05 eV in 25. For a vacancy and an interstitial in SiC they differed by 0.6 and 0.7 eV (19 and 66%). In 6 cases the energy at some charge differed by over 0.1 eV, so the other charges and the levels are less sure. On 67 bindings in 14 semiconductors, r²SCAN in VASP differed by 0.024 eV (2%) on average, and at most by 0.18 eV (43%), for Cu in InP. That leaves out five in which VASP ended in another spin state, and those in which it gave no value. In 58 tests of r²SCAN, PBEsol and RPBE on small cells, these settings gave forces within 0.5% of those at 600 eV with the default cores.", "doubts": ["A charged defect's binding here includes the electrostatic potential of a charged line, which depends on the distance to the other core, and in a real crystal on its screening."], "charge": {"at_the_core": 1, "in_the_perfect_crystal": -1}, "binding_energy_eV": {"r²SCAN": 0.48, "HSE06": 0.69, "dielectric-dependent r²SCAN hybrid": 0.58}, "agreement": "All find attraction. They span 0.21 eV, or 36% of their mean size.", "by_charge": {"+3": {"r²SCAN at the core": "4 As at 2.58–2.64 Å, 0.0 μB, but not stable while the clean core is neutral, so the core itself may hold these carriers", "r²SCAN in the perfect crystal": "not calculated"}, "+1": {"r²SCAN at the core": "4 As at 2.59–2.70 Å, 0.0 μB", "r²SCAN in the perfect crystal": "leaves holes in a band"}, "0": {"r²SCAN at the core": "4 As at 2.59–2.70 Å, 1.0 μB", "r²SCAN in the perfect crystal": "leaves holes in a band"}, "−1": {"r²SCAN at the core": "4 As at 2.59–2.69 Å, 0.0 μB", "r²SCAN in the perfect crystal": "4 As at 2.55–2.56 Å, 0.0 μB", "binding_eV": {"r²SCAN": 0.57, "HSE06": 0.58}}}, "charge_levels": {"about": "Transitions between the charges that count, in eV above the perfect crystal's valence edge, so with no shallow, hydrogen-like ones. HSE06 has only the charges that r²SCAN makes stable, or nearly so, in or near its gap, at the core or in the crystal. The core's are given only within the window in which the clean core stays neutral, as judged by the clean array's bands and by opening or forming a bond to trap two carriers, with like trials of one. Here it's narrowed by a deeper trap, which separate runs found by relaxing a guest's charged form without the guest.", "r²SCAN": {"crystal's_gap": 1.81, "in_the_perfect_crystal": "none found", "window": [0.59, 1.35], "at_the_core": {"+1/−1": 0.86}, "binding_eV_with_the_Fermi_level_at_the_window's_ends": [1.11, 0.57]}, "HSE06": {"crystal's_gap": 2.09, "in_the_perfect_crystal": "none found", "window": [0.83, 1.65], "at_the_core": {"+1/−1": 1.1}, "binding_eV_with_the_Fermi_level_at_the_window's_ends": [1.11, 0.58]}}, "by_place": {"about": "r²SCAN's binding at each unlike place that it relaxed, with the charge −1 there and in the perfect crystal.", "columns": ["x from the core's middle (Å)", "y", "the clean site's volume (% over the crystal's)", "nearest atoms", "binding (eV)"], "rows": [[0.9, 3.8, 9.2, "4 As at 2.59–2.69 Å", 0.57], [-2.7, 4.1, 4.3, "4 As at 2.59–2.65 Å", 0.27], [-2.2, 0.9, -3.4, "4 As at 2.52–2.65 Å", 0.11], [-8.4, 10.7, 0.1, "4 As at 2.55–2.56 Å", -0.02, "between the dislocations"], [1.3, -2.4, -6.2, "4 As at 2.53–2.56 Å", -0.49]]}, "structures_in_r²SCAN": {"about": "Of the main states. Atoms are given in Å from the guest, with z along the line, and at the core y normal to {111}. The crystal's nearest neighbours are 2.46 Å apart. A Löwdin charge depends on its basis, and suits only a comparison of the two places.", "clean_core": {"period_ang": 4.02, "in_8.03_ang_of_line": {"rings_of_3_4_5_or_7_atoms": {"5": 2, "7": 6}, "atoms_without_their_four_usual_neighbours": {"As bonded to 2 Al and 1 As": 2, "As bonded to 3 Al and 1 As": 2}}, "shortest_and_longest_bonds_ang": {"Al–As": [2.38, 2.6], "As–As": [2.46, 2.46]}, "least_and_greatest_bond_angle_deg": [81, 135]}, "at_the_core": {"ang_from_the_core's_middle": 4.0, "side": "away from the extra half-plane (stretched)", "clean_site's_Voronoi_volume_percent_over_the_crystal's": 9.2, "clean_site's_neighbours": {"As": 4}, "electron's_potential_energy_at_the_clean_site_over_the_far_atoms'_eV": -0.4, "nearest_atoms": "4 As at 2.59–2.70 Å", "ang_off_its_site": 0.13, "host_atoms_that_moved_over_0.3_bonds": 1, "Lowdin_charge_e": 1.42, "moment_added_to_the_cell_muB": 0.0, "charge_correction_eV": 0.06, "atoms": ["Mg 0.00 0.00 0.00", "As 1.43 -0.74 -2.03", "As 0.05 2.65 -0.08", "As 1.46 -0.71 2.10", "As -2.59 -0.74 -0.20", "Al 0.14 0.05 4.01", "Al 0.12 -0.01 -4.04", "Al -3.66 0.18 1.80", "Al 2.01 -3.09 -1.76", "Al -1.11 3.49 1.88", "Al 3.72 0.18 -1.94", "Al -1.10 3.48 -2.09", "Al 2.37 3.50 -0.02", "Al 1.97 -3.06 2.23", "Al -3.66 0.17 -2.21", "Al 3.76 0.19 2.13"]}, "in_the_perfect_crystal": {"nearest_atoms": "4 As at 2.55–2.56 Å", "ang_off_its_site": 0.0, "host_atoms_that_moved_over_0.3_bonds": 0, "Lowdin_charge_e": 1.44, "moment_added_to_the_cell_muB": 0.0, "charge_correction_eV": 0.07, "atoms": ["Mg 0.00 0.00 0.00", "As 1.21 -0.86 -2.08", "As 1.21 -0.86 2.08", "As 0.00 2.56 0.00", "As -2.41 -0.85 0.00", "Al 0.03 -0.02 4.02", "Al 0.03 -0.02 -4.02", "Al -1.15 3.30 1.99", "Al 2.30 3.30 0.00", "Al -3.50 -0.02 1.99", "Al -1.15 3.30 -1.99", "Al -3.50 -0.02 -1.99", "Al -2.35 -3.27 0.00", "Al 3.48 -0.02 -2.03", "Al 3.48 -0.02 2.03", "Al 1.18 -3.27 -2.03", "Al 1.18 -3.27 2.03"]}}, "run_times": ["r²SCAN relaxation of the host alone in the dipole's cell, with a search for lower electronic states, in our DFT code (576 atoms): 31 s on one H100.", "a search of a defect's sites and shapes, with the learned potential PET-MAD, 2 runs (576 atoms): 153 to 249 s each on 16 vCPUs (AMD EPYC, Intel Xeon).", "r²SCAN relaxation of the defect in the dipole's cell, with a search for lower electronic states, in our DFT code, 24 runs (576 atoms): 29 to 97 s each on one H100.", "relaxations with a learned potential, and not DFT, 7 runs (576 atoms): 4 to 13 s each on one shared H100.", "r²SCAN relaxation of the host after the guest has left, in the dipole's cell, with a search for lower electronic states, in our DFT code, 7 runs (576 atoms): 30 to 52 s each on one H100.", "HSE06 single point of the defect in the dipole's cell, with a search for lower electronic states, in our DFT code, 3 runs (576 atoms): 53 to 54 s each on one H100.", "HSE06 single point of the host alone in the dipole's cell, with a search for lower electronic states, in our DFT code (576 atoms): 49 s on one H100.", "r²SCAN relaxation of carriers that the clean core traps, in the dipole's cell, with a search for lower electronic states, in our DFT code, 8 runs (576 atoms): 31 to 216 s each on one H100.", "HSE06 single point of carriers that the clean core traps, in the dipole's cell, with a search for lower electronic states, in our DFT code, 2 runs (576 atoms): 49 to 68 s each on one H100.", "dielectric-dependent r²SCAN hybrid single point of the defect in the dipole's cell, with a search for lower electronic states, in our DFT code (576 atoms): 79 s on one H100.", "dielectric-dependent r²SCAN hybrid single point of the host alone in the dipole's cell, with a search for lower electronic states, in our DFT code (576 atoms): 70 s on one H100.", "r²SCAN relaxation of the host alone in the perfect supercell, with a search for lower electronic states, in our DFT code (576 atoms): 24 s on one H100.", "r²SCAN relaxation of the defect in the perfect supercell, with a search for lower electronic states, in our DFT code, 4 runs (576 atoms): 29 to 66 s each on one H100.", "HSE06 single point of the defect in the perfect supercell, with a search for lower electronic states, in our DFT code (576 atoms): 53 s on one H100.", "HSE06 single point of the host alone in the perfect supercell, with a search for lower electronic states, in our DFT code (576 atoms): 50 s on one H100.", "dielectric-dependent r²SCAN hybrid single point of the defect in the perfect supercell, with a search for lower electronic states, in our DFT code (576 atoms): 71 s on one H100.", "dielectric-dependent r²SCAN hybrid single point of the host alone in the perfect supercell, with a search for lower electronic states, in our DFT code (576 atoms): 72 s on one H100."]}